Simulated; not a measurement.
{"formula": "BaP2", "space_group": "C2/m", "property": "effective masses", "method": {"name": "r²SCAN+rVV10 without spin–orbit coupling or phonons, as the bare bands' conductivity masses, averaged over each edge's carriers at 300 K", "program": "The DFT code and BoltzTraP2 26.3.1"}, "notes": ["A carrier's mass is the harmonic mean over directions.", "The distance to the next band is the least at one k-point, among the states within 0.1 eV of the edge.", "Coordinates of k are in the reciprocal axes of the conventional cell."], "caution": "Some of these results are doubtful; see the notes after them.", "values": {"electron_mass_mₑ": 0.62, "electron_masses_by_direction_mₑ": {"at 12° from c": 0.33, "along b": 0.8, "at 12° from the normal to the bc plane": 1.8}, "electron_density_of_states_mass_mₑ": 1.9, "effective_density_of_conduction_states_at_300_K_per_cm3": 6.4e+19, "conduction_bottom_at": "near k = (0.4, 0.48, −0.46)", "distance_to_the_next_conduction_band_eV": 2.18, "hole_mass_mₑ": 0.46, "hole_masses_by_direction_mₑ": {"at 14° from c": 0.19, "at 14° from the normal to the bc plane": 1.5, "along b": 2.4}, "hole_density_of_states_mass_mₑ": 1.9, "effective_density_of_valence_states_at_300_K_per_cm3": 6.3e+19, "valence_top_at": "zone-boundary point k = (1, 0, −0.5)", "distance_to_the_next_valence_band_eV": 0.48}, "structure": {"cell": {"a": 10.411, "b": 4.783, "c": 9.124, "beta": 122.73}, "sites": [["Ba", "4i", 0.2354, 0, 0.2567], ["P", "4i", 0.4243, 0, 0.6689], ["P", "4i", 0.434, 0, 0.059]], "relaxed_in": "r²SCAN+rVV10", "starting_structure": "a calculated one from the Alexandria database"}, "ground_state": {"method": "r²SCAN+rVV10", "program": "dft", "energy_above_hull_meV_per_atom": 134, "magnetic_order": "none"}, "notes_on_the_results": {"notes": ["The gap of these bands, 0.14 eV, is well under HSE06's with spin–orbit coupling, 0.38, so a light band's mass is probably too light.", "The remaining notes are on the crystal's structure and ground state.", "The crystal lies 134 meV per atom above another structure of this formula, one from the Materials Project in space group P2_1/c.", "In r²SCAN+rVV10, a gap as narrow as this crystal's is often half the real one, or less."], "on_the_method": {"known_error": "These bands' gap is far from HSE06's, which our tests don't cover, and a light band's mass can then be off by a factor of two or more."}}, "run_times": {"this_property": ["r²SCAN+rVV10 single point with band energies, 2 runs (6 atoms, 120 k-points): 12 s (bands at 2 k-points) and 23 s (bands at 85 k-points) on 4 vCPUs (Intel Xeon).", "r²SCAN+rVV10 single point with band energies, 4 runs (6 atoms, 120 k-points): from 11 s (bands at 290 k-points) to 15 s (bands at 320 k-points) on 16 vCPUs (Intel Xeon), summing to 50 s.", "BoltzTraP2, band interpolation and Boltzmann transport (6 atoms, 2 bands, 606 irreducible k-points): 6 s on 4 vCPUs (AMD EPYC).", "Together these used 16 vCPU-minutes."]}}